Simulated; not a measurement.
{"formula": "C7H3NO6U", "space_group": "P2_12_12_1", "property": "magnetic ground state among collinear orders", "method": {"name": "r²SCAN+rVV10", "program": "dft", "known_error": "On compounds of Ce, Yb and the actinides in our tests, it told rightly whether a magnet has a net moment or is an antiferromagnet in 29 of 41, and gave moments to 30 of 43 that have no magnetic order. Its competing phases and elements may have used any of our builds. Put on one zero, their energies agreed within 0.13 meV per atom in nine of ten, but about one magnetic run in fifty ended in another state."}, "notes": ["The values leave out spin–orbit coupling.", "Where empty 5f levels set the gap, that in r²SCAN+rVV10 can be far narrower than a hybrid functional's, and we haven't tested it against measurement.", "With spin–orbit coupling a gap in r²SCAN+rVV10 is usually too narrow, so it needn't be nearer the real one than the gap without."], "caution": "Some of these results are doubtful; see the notes after them.", "values": {"magnetic_order": "none", "kind_of_order_is_decided_in_this_method": true, "net_moment_μB_per_formula_unit": 0.0}, "structure": {"cell": {"a": 5.395, "b": 8.446, "c": 19.752}, "sites": [["U", "4a", 0.0448, 0.2365, 0.3735], ["C", "4a", 0.0002, 0.3026, 0.9347], ["C", "4a", 0.0166, 0.7116, 0.6238], ["C", "4a", 0.0917, 0.2672, 0.8169], ["C", "4a", 0.1257, 0.4459, 0.9318], ["C", "4a", 0.1508, 0.5596, 0.9895], ["C", "4a", 0.1701, 0.5106, 0.2585], ["C", "4a", 0.2127, 0.4122, 0.8186], ["O", "4a", 0.0528, 0.5277, 0.0457], ["O", "4a", 0.0778, 0.3756, 0.2676], ["O", "4a", 0.1765, 0.5814, 0.2026], ["O", "4a", 0.1818, 0.8675, 0.8513], ["O", "4a", 0.2289, 0.3164, 0.4766], ["O", "4a", 0.2235, 0.8496, 0.1081], ["N", "4a", 0.2296, 0.4987, 0.8749], ["H", "4a", 0.0831, 0.7659, 0.518], ["H", "4a", 0.0843, 0.2016, 0.7699], ["H", "4a", 0.1126, 0.5993, 0.6234]], "relaxed_in": "r²SCAN+rVV10", "starting_structure": "a measured one from the Crystallography Open Database"}, "ground_state": {"method": "r²SCAN+rVV10", "program": "dft", "energy_above_hull_meV_per_atom": 175}, "notes_on_the_results": {"notes": ["No moments survive from a start with parallel spins.", "The ground state's band edges weren't searched for again with spin–orbit coupling, so its gap with that may be too wide."]}}